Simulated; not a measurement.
{"material": "A free film of α-PbO₂-type (Pbcn) SnO2 with (001) faces, 6 layers of cations thick, in a 2×1 cell, at its crystal's own lattice, with 3 × (HF taken up) on each face of the cell", "series": ["A free film of α-PbO₂-type (Pbcn) SnO2 with (001) faces, 6 layers of cations thick, in a 2×1 cell, at its crystal's own lattice, with both faces ended alike. What changes is the ending."], "method": "Plane-wave PAW DFT in VASP 6.6.1, with static nuclei and a 600 eV cutoff, on a neutral periodic film of Sn24O48F6H6 with 14 Å of vacuum and a dipole correction. It was cut from the crystal's r²SCAN+rVV10 structure (indexed on a cell of 4.724, 5.730 and 5.230 Å at 90.0°, 90.0° and 90.0°), with a face of 9.449 × 5.730 Å at 90.0°. Energies are on a 1×3 k-mesh that is shifted off Γ. Levels are on a 2×4 one with Γ, which can miss a band's edge, and so are HSE06's energies, as differences from r²SCAN+rVV10's. One-shot HSE06 is HSE06's energy and levels on r²SCAN+rVV10's orbitals, without self-consistency. There is no vibrational energy, substrate or electrode. The learned potential PET-MAD, with an electrostatic term of ours, relaxed 649 arrangements of a face on 1 cut of the crystal, with the inside held, and then 48 whole films. With its steps, r²SCAN+rVV10 relaxed 3 structures, and this is the lowest that keeps the phase. The others ended +0.08 and +0.15 eV from it. No larger cell was searched, and no other phase unless the film fell into it. Its cations were cut only as they can be in the face's smallest cell. Every atom was free, with no symmetry. The other functionals' values are single points on that structure and on its crystal's. By our own marks, a film keeps its phase if at most a twentieth of its middle layers' bonds break, as few are new, and as vectors they lie within 0.35 Å of the crystal's on average. A bond that moves by over 1.2 Å counts as broken.", "known_errors": ["We have no measured energy for this sort of ending.", "The crystals' ionisation energies in HSE06, one-shot or self-consistent, against 9 from photoemission on oxides and GaN: 7% off on average (our mark is 10%), and 3 are too large in size; the changes between them are 71% off (mark 50%), and 24 of 27 go the right way. This missed our marks.", "A search with twice the effort, from another seed, found a lower form, by over 0.02 J/m², in 3 of 34 films with an ending or moved ions that keep their phase. The largest gain was 0.09 J/m², or 8% of their mean surface energy.", "The records give the forms so found, but a film with no such start may have missed as much.", "With hydrogen on the faces, the levels depend on which of several nearly tied arrangements is lowest. In 33 of our first 94 watered films with several forms, those within 0.1 eV of each other differed by over 0.5 eV in the vacuum's step, and by up to 1.9 eV, or 30% of an ionisation energy.", "In PBEsol, Quantum ESPRESSO's energies for each area differ from VASP's by 1.1% on average, in 82 of our bare films.", "On average over the 16 of our bare SnO2 films that had both, one-shot HSE06 differs from self-consistent HSE06 by 1.1% in the energy for each area, +0.05 eV (+0.6%) in the ionisation energy and +0.01 eV (+0.5%) in the gap."], "thickness_at_the_crystal's_density_nm": 1.57, "r²SCAN+rVV10_phase": "Of the 72 bonds that its middle has as cut, it has broken 0, and it has made 0 new. As vectors they lie 0.03 Å from the crystal's. The coordination there is 6.0. So it keeps its phase.", "energies": {"about": "The film's energy over that of its crystal and the gases, for the area of its two faces, so it's their mean. The cell takes up 6 HF, as free molecules at 0 K.", "surface_energy_J_per_m2": {"r²SCAN+rVV10": -0.015, "r²SCAN": -0.137, "PBEsol": -0.156, "LDA": -0.254, "one-shot HSE06": -0.089}, "the_compound's_usual_phase": "rutile (P4₂/mnm)", "the_film's_energy_over_that_phase's_crystal_and_the_gases_meV_per_cation": {"r²SCAN+rVV10": 37.0, "r²SCAN": 11.8, "PBEsol": -1.6, "LDA": -34.8, "one-shot HSE06": 34.3}, "its_own_crystal's_part_of_that_meV_per_cation": {"r²SCAN+rVV10": 41.3, "r²SCAN": 50.4, "PBEsol": 42.4, "LDA": 36.8, "one-shot HSE06": 59.5}, "coverage": "5.54 × (HF taken up) per nm²", "energy_of_the_change_from_the_bare_film_eV": {"for": "each (HF taken up)", "r²SCAN+rVV10": -2.15, "r²SCAN": -2.025, "PBEsol": -1.877, "LDA": -2.278, "one-shot HSE06": -1.852, "methods_agree_on_the_sign": "yes"}}, "r²SCAN+rVV10_stress": {"about": "The film's stress beyond its crystal's, as the mean of its two faces. It's positive where a face would shrink, and x is along the cell's first axis.", "surface_stress_N_per_m": {"xx": 0.76, "yy": 0.49, "xy": 0.0}}, "levels_eV": {"the_top's_vacuum_over_the_bottom's": {"r²SCAN+rVV10": 0.0, "r²SCAN": 0.0, "PBEsol": 0.0, "LDA": 0.0}, "about_the_edges": "Against the vacuum beside each face. The film's own edges are its last filled and first empty levels, wherever in the film they lie. The crystal's edges are those of the bulk, placed by the mean potential at the middle layers' cations, so they leave out surface states and confinement.", "the_film's_own_edges": {"r²SCAN+rVV10": {"top": {"ionisation_energy": 8.31, "electron_affinity": 6.59}, "bottom": {"ionisation_energy": 8.31, "electron_affinity": 6.59}, "gap": 1.72}, "one-shot HSE06": {"top": {"ionisation_energy": 9.18, "electron_affinity": 6.38}, "bottom": {"ionisation_energy": 9.18, "electron_affinity": 6.38}, "gap": 2.8}}, "the_crystal's_edges": {"r²SCAN+rVV10": {"top": {"ionisation_energy": 8.95, "electron_affinity": 6.85}, "bottom": {"ionisation_energy": 8.95, "electron_affinity": 6.85}, "gap": 2.1}, "one-shot HSE06": {"top": {"ionisation_energy": 9.8, "electron_affinity": 6.63}, "bottom": {"ionisation_energy": 9.8, "electron_affinity": 6.63}, "gap": 3.17}}, "change_in_the_crystal's_ionisation_energy_from_the_bare_film_as_the_faces'_mean": {"r²SCAN+rVV10": 0.67, "one-shot HSE06": 0.67, "methods_agree_on_the_sign": "yes"}}, "r²SCAN+rVV10_structure": {"about": "Coordinations are Hoppe's effective ones, with their weighted bond lengths. An anion's charge is Bader's, with its hydrogens'. A face's anions are those down to 1.2 Å under its outer layer of cations.", "space_group_within_0.05_A": "P1", "its_cut_leaves_two_like_faces": true, "the_crystal": {"coordination": 6.0, "bond_A": 2.063, "bader_charge_e": 2.59, "anions": ["16 O on 3 cations at 2.07 Å, -1.30 e"]}, "layers_of_cations_from_the_top": {"coordination": [5.6, 6.0, 6.0, 6.0, 6.0, 5.6], "bond_A": [2.043, 2.06, 2.064, 2.064, 2.06, 2.043], "bader_charge_e": [2.6, 2.59, 2.59, 2.59, 2.59, 2.6]}, "spacings_between_them_A": [2.64, 2.613, 2.617, 2.613, 2.64], "their_changes_from_the_crystal's_percent": [1.0, -0.1, 0.1, -0.1, 1.0], "each_face's_anions_and_any_foreign_ones_inside": {"top": ["3 F on 1 cation at 1.97 Å, -0.74 e", "1 O on 2 cations at 1.95 Å, -1.24 e", "4 O on 3 cations at 2.08 Å, -1.29 e", "3 OH on 2 cations at 2.09 Å, -0.59 e"], "bottom": ["3 F on 1 cation at 1.97 Å, -0.74 e", "1 O on 2 cations at 1.95 Å, -1.24 e", "4 O on 3 cations at 2.08 Å, -1.29 e", "3 OH on 2 cations at 2.09 Å, -0.59 e"]}, "cell_A": [[9.449, 0.0, 0.0], [0.0, 5.73, 0.0], [0.0, 0.0, 30.4]], "fractional_positions": {"F": "0.8889 0.8553 0.7698; 0.3749 0.8711 0.7679; 0.8847 0.3594 0.7674; 0.6347 0.1357 0.2325; 0.1249 0.6253 0.2320; 0.6392 0.6400 0.2302", "H": "0.7233 0.9725 0.7618; 0.0377 0.4755 0.7596; 0.2316 0.9774 0.7581; 0.9817 0.5184 0.2418; 0.7878 0.0202 0.2403; 0.4737 0.5236 0.2382", "O": "0.6504 0.0602 0.7455; 0.1519 0.0726 0.7452; 0.6007 0.5571 0.7446; 0.1141 0.5643 0.7441; 0.3997 0.1210 0.6899; 0.8945 0.1261 0.6883; 0.3511 0.6181 0.6877; 0.8599 0.6208 0.6868; 0.1144 0.8943 0.6587; 0.6091 0.8816 0.6580; 0.6418 0.3813 0.6579; 0.1322 0.3900 0.6554; 0.3653 0.3920 0.6005; 0.3826 0.8971 0.5998; 0.8819 0.8892 0.5993; 0.8656 0.3935 0.5986; 0.1129 0.1036 0.5725; 0.6331 0.6035 0.5724; 0.6146 0.1041 0.5724; 0.1341 0.6070 0.5719; 0.3642 0.6040 0.5140; 0.3832 0.1039 0.5139; 0.8635 0.6052 0.5132; 0.8838 0.1058 0.5129; 0.6136 0.8911 0.4867; 0.1343 0.3904 0.4867; 0.6328 0.3914 0.4863; 0.1142 0.8912 0.4859; 0.8843 0.8901 0.4278; 0.3830 0.8908 0.4277; 0.3645 0.3912 0.4277; 0.8631 0.3926 0.4273; 0.6154 0.1017 0.4014; 0.1328 0.5986 0.4004; 0.6317 0.6064 0.4003; 0.1156 0.1041 0.3994; 0.8825 0.1052 0.3445; 0.3918 0.1148 0.3421; 0.3589 0.6143 0.3419; 0.8647 0.6012 0.3412; 0.6098 0.8749 0.3131; 0.1014 0.8775 0.3122; 0.6447 0.3694 0.3117; 0.1498 0.3749 0.3100; 0.8642 0.9314 0.2558; 0.3506 0.9391 0.2554; 0.9021 0.4231 0.2548; 0.4007 0.4358 0.2544", "Sn": "0.7459 0.3525 0.7190; 0.5076 0.8247 0.7180; 0.9988 0.8452 0.7160; 0.2434 0.3345 0.7102; 0.5031 0.1626 0.6298; 0.7481 0.6595 0.6293; 0.9933 0.1606 0.6286; 0.2481 0.6691 0.6281; 0.2492 0.3311 0.5436; 0.4991 0.8321 0.5433; 0.7484 0.3323 0.5426; 0.9982 0.8331 0.5424; 0.4977 0.1625 0.4573; 0.2496 0.6620 0.4572; 0.7478 0.6644 0.4570; 0.9999 0.1657 0.4563; 0.9986 0.8264 0.3718; 0.7436 0.3343 0.3713; 0.4977 0.8363 0.3706; 0.2530 0.3338 0.3702; 0.9936 0.1612 0.2897; 0.7491 0.6507 0.2840; 0.2577 0.6711 0.2818; 0.4960 0.1434 0.2810"}}, "run_times": ["a crystal's r²SCAN+rVV10 relaxation in VASP, with steps from PET-MAD, 2 runs (6 to 12 atoms): 398 to 861 s each on 16 vCPUs (AMD EPYC).", "a search of the faces with the learned potential PET-MAD, 5 runs (36 to 84 atoms): 102 to 675 s each on 16 vCPUs (AMD EPYC, Intel Xeon).", "a film's r²SCAN+rVV10 relaxation in VASP, with steps from PET-MAD, 3 runs (36 atoms): 1,139 to 1,284 s each on 16 vCPUs (AMD EPYC).", "a film's r²SCAN+rVV10 relaxation in VASP, with steps from PET-MAD, 8 runs (84 atoms): 1,562 to 2,781 s each on 32 vCPUs (AMD EPYC, Intel Xeon).", "relaxations with the learned potential PET-MAD, 3 runs (36 to 84 atoms): 27 to 42 s each on 8 vCPUs (AMD EPYC, Intel Xeon).", "a film's single points in VASP, in r²SCAN+rVV10, r²SCAN, PBEsol and the LDA, with Bader's charges by critic2 (84 atoms): 3,687 s on 32 vCPUs (AMD EPYC).", "a film's one-shot HSE06 single point in VASP, after one in r²SCAN+rVV10 (84 atoms): 3,835 s on 32 vCPUs (AMD EPYC).", "a crystal's single points in VASP, in r²SCAN+rVV10, r²SCAN, PBEsol and the LDA, with Bader's charges by critic2, 4 runs (6 to 24 atoms): 265 to 864 s each on 16 vCPUs (AMD EPYC, Intel Xeon).", "a crystal's one-shot HSE06 single point in VASP, after one in r²SCAN+rVV10 (24 atoms): 1,432 s on 32 vCPUs (AMD EPYC).", "a crystal's one-shot HSE06 single point in VASP, after one in r²SCAN+rVV10, 3 runs (6 to 12 atoms): 343 to 1,711 s each on 16 vCPUs (AMD EPYC, Intel Xeon).", "a film's single points in VASP, in r²SCAN+rVV10, r²SCAN, PBEsol and the LDA, with Bader's charges by critic2 (36 atoms): 1,100 s on 16 vCPUs (AMD EPYC).", "a film's one-shot HSE06 single point in VASP, after one in r²SCAN+rVV10 (36 atoms): 1,595 s on 16 vCPUs (Intel Xeon).", "a molecule's r²SCAN+rVV10 relaxation in VASP, and its single points in the other functionals (2 atoms): 496 s on 16 vCPUs (AMD EPYC)."]}